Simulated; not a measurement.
{"formula": "Ba5Nb4O15", "space_group": "P-3m1", "property": "relaxed structure and ground state", "method": {"name": "LAK", "program": "VASP 6.6.1", "in_general": "The crystal is relaxed with density functional theory in VASP, a plane-wave PAW code, using LAK, a meta-GGA functional, with spin. DFT starts from a learned potential's guess (PET-MAD or PET-OMat) where that lies near the starting structure, and from the starting structure too where the guess goes far. A few collinear magnetic orders are tried wherever a moment survives, and the relaxation keeps the starting symmetry unless such an order lowers it. All this is at 0 K, for perfectly ordered crystals, without zero-point energy, spin–orbit coupling, a Hubbard U or long-range dispersion forces. VASP gives the energies, forces and stresses, and our own optimiser moves the atoms and the cell, with the stress corrected for the finite cutoff."}, "values": {"volume_Å3_per_atom": 14.82, "density_g_per_cm3": 6.06, "formation_energy_eV_per_atom": -3.241, "band_gap_eV": 3.3, "least_direct_gap_eV": 3.3, "magnetic_order": "none"}, "structure": {"cell": {"a": 5.868, "c": 11.927}, "sites": [["Ba", "1a", 0, 0, 0], ["Ba", "2d", "1/3", "2/3", 0.2069], ["Ba", "2d", "1/3", "2/3", 0.5709], ["Nb", "2c", 0, 0, 0.3181], ["Nb", "2d", "1/3", "2/3", 0.8942], ["O", "3e", 0.5, 0, 0], ["O", "6i", 0.1625, 0.8375, 0.3869], ["O", "6i", 0.1705, 0.8295, 0.8081]], "relaxed_in": "LAK", "starting_structure": "a measured one from the Crystallography Open Database", "before_relaxation": {"space_group": "P-3m1", "cell": {"a": 5.795, "c": 11.788}, "sites": [["Ba", "1a", 0, 0, 0], ["Ba", "2d", "1/3", "2/3", 0.2086], ["Ba", "2d", "1/3", "2/3", 0.5728], ["Nb", "2c", 0, 0, 0.3187], ["Nb", "2d", "1/3", "2/3", 0.8959], ["O", "3e", 0.5, 0, 0], ["O", "6i", 0.163, 0.837, 0.3858], ["O", "6i", 0.1707, 0.8293, 0.8065]]}}, "measured": ["Measured at 298 K: a = 5.795 Å and c = 11.788 Å (Hojamberdiev et al., Dalton Transactions, 2016; COD 7039788). The relaxed volume is 3.7% larger. In the measured cell, the relaxed fractional coordinates put every atom within 0.03 Å of its measured place."], "notes_on_the_results": {"notes": ["Relaxed Ba₅Nb₄O₁₅: space group P-3m1, 24 atoms in the primitive cell, 14.82 Å³ per atom, 6.06 g/cm³", "Neighbours: Ba1 and Ba2 have 12 O at 2.76 to 2.99 Å [BaO₁₂ cuboctahedron]. Ba3 has 12 O (3 at 2.80, 6 at 2.98 and 3 at 3.28 Å) [BaO₁₂ anticuboctahedron]. Nb1 has 6 O (3 at 1.84 and 3 at 2.30 Å) [NbO₆ octahedron, uneven bonds, angles 82 to 102°]. Nb2 has 6 O (3 at 1.95 and 3 at 2.11 Å) [NbO₆ octahedron, angles 88 to 95°]. O1 has 2 Nb at 2.11 Å (180° apart) and 4 Ba (2 at 2.93 and 2 at 2.99 Å). O2 has 1 Nb at 1.84 Å and 4 Ba (1 at 2.76, 1 at 2.80 and 2 at 2.98 Å). O3 has 2 Nb at 1.95 and 2.30 Å (171° apart) and 4 Ba (1 at 2.87, 2 at 2.94 and 1 at 3.28 Å). The shortest Ba–Nb distance is 3.60 Å and Ba–Ba 3.79 Å.", "Formation energy: −3.241 eV per atom, from bcc Ba (space group Im-3m), bcc Nb (space group Im-3m) and O₂ molecules.", "Magnetism: no moments survive from a start with parallel spins.", "Band gap (LAK): 3.30 eV, direct, at Γ."]}, "run_times": {"this_calculation": ["VASP, LAK single point (24 atoms, 36 k-points, spin-polarised, light settings): 11 min on 4 vCPUs (AMD EPYC).", "VASP, LAK single point (24 atoms, 75 k-points): 3.6 min on 16 vCPUs (AMD EPYC).", "The learned potential PET-OMat, finite-difference Hessian to precondition DFT's relaxation (24 atoms): 14 s on 4 vCPUs (AMD EPYC).", "VASP, LAK relaxation (24 atoms, 36 k-points, 4 steps): 25 min on 16 vCPUs (AMD EPYC).", "VASP, LAK single point with band energies (24 atoms, 36 k-points, bands at 50 k-points): 11 min on 16 vCPUs (AMD EPYC).", "Together these used 11 vCPU-hours."]}}